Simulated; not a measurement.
{"formula": "C9H12N4O4S", "space_group": "P-1", "property": "relaxed structure and formation energy", "method": {"name": "r²SCAN+rVV10", "program": "dft", "known_error": "On molecular and organic crystals with hydrogen in our tests, none with a Hubbard U, it put 14 formation energies 0.1 eV per atom below their measured enthalpies, and made volumes 5% too small, on average. Its competing phases and elements may have used any of our builds. Put on one zero, their energies agreed within 0.13 meV per atom in nine of ten, but about one magnetic run in fifty ended in another state."}, "notes": ["The hull is built from a list of measured and predicted phases of these elements, in the same method. Most of those were relaxed by a learned potential and then loosely by DFT, which in a few left the potential's cell as it was.", "The formation energy leaves out zero-point energy, which matters with so much hydrogen, and in our tests those of compounds rich in N–H bonds lay 0.06 to 0.19 eV per atom below their measured enthalpies.", "The cohesive energy is relative to free atoms, and not to free molecules.", "An organic compound can lie far above the hull and still keep, since its bonds change only over high barriers.", "The groups are judged by their atoms' distances, and leave out bonds to metals.", "A label such as C1 counts that element's sites, in the structure's order.", "The formation energy is relative to graphite, H₂ molecules, O₂ molecules, N₂ molecules and orthorhombic S₈.", "Our list of phases has no other structure of this formula, so none was compared.", "In a crystal of molecules, the gap in r²SCAN+rVV10 was typically 35 to 45% narrower than by G₀W₀ in our tests."], "structure": {"cell": {"a": 7.773, "b": 8.744, "c": 9.43, "alpha": 65.66, "beta": 83.31, "gamma": 81.8}, "sites": [["C", "2i", 0.1363, 0.3612, 0.4248], ["C", "2i", 0.1785, 0.275, 0.9504], ["C", "2i", 0.2324, 0.8719, 0.1038], ["C", "2i", 0.2879, 0.5121, 0.7187], ["C", "2i", 0.2897, 0.9554, 0.474], ["C", "2i", 0.2891, 0.5451, 0.2047], ["C", "2i", 0.2949, 0.9926, 0.9625], ["C", "2i", 0.3052, 0.7197, 0.0984], ["C", "2i", 0.353, 0.7723, 0.5168], ["H", "2i", 0.0142, 0.3721, 0.4907], ["H", "2i", 0.1151, 0.5289, 0.8935], ["H", "2i", 0.128, 0.2853, 0.3594], ["H", "2i", 0.1464, 0.8918, 0.1937], ["H", "2i", 0.1504, 0.9786, 0.4563], ["H", "2i", 0.242, 0.3082, 0.503], ["H", "2i", 0.3136, 0.9928, 0.5665], ["H", "2i", 0.327, 0.7258, 0.4313], ["H", "2i", 0.3476, 0.2234, 0.795], ["H", "2i", 0.358, 0.0324, 0.3653], ["H", "2i", 0.4724, 0.6742, 0.9199], ["H", "2i", 0.4917, 0.745, 0.5355], ["O", "2i", 0.1649, 0.5316, 0.3181], ["O", "2i", 0.2601, 0.679, 0.6641], ["O", "2i", 0.3816, 0.4321, 0.6541], ["O", "2i", 0.3775, 0.4245, 0.1905], ["N", "2i", 0.1935, 0.4437, 0.859], ["N", "2i", 0.2745, 0.1674, 0.8971], ["N", "2i", 0.3972, 0.9211, 0.8766], ["N", "2i", 0.402, 0.7561, 0.962], ["S", "2i", 0.0461, 0.2246, 0.1119]], "relaxed_in": "r²SCAN+rVV10", "before_relaxation": {"source": "a measured one from the Crystallography Open Database", "space_group": "P-1", "cell": {"a": 8.085, "b": 9.003, "c": 9.596, "alpha": 64.51, "beta": 82.29, "gamma": 78.72}, "sites": [["C", "2i", 0.1497, 0.3708, 0.4141], ["C", "2i", 0.1784, 0.2756, 0.948], ["C", "2i", 0.2316, 0.8771, 0.0968], ["C", "2i", 0.2832, 0.509, 0.7205], ["C", "2i", 0.2861, 0.9454, 0.4802], ["C", "2i", 0.2909, 0.5538, 0.1958], ["C", "2i", 0.2965, 0.995, 0.9606], ["C", "2i", 0.305, 0.7275, 0.0917], ["C", "2i", 0.3414, 0.7653, 0.5194], ["H", "2i", 0.0509, 0.3733, 0.4831], ["H", "2i", 0.1316, 0.5127, 0.8917], ["H", "2i", 0.1341, 0.3106, 0.355], ["H", "2i", 0.1562, 0.8952, 0.1734], ["H", "2i", 0.1653, 0.9725, 0.468], ["H", "2i", 0.2486, 0.3156, 0.4741], ["H", "2i", 0.3125, 0.9706, 0.5626], ["H", "2i", 0.3135, 0.7375, 0.4381], ["H", "2i", 0.334, 0.2152, 0.8099], ["H", "2i", 0.3446, 0.0106, 0.3844], ["H", "2i", 0.4626, 0.6859, 0.9333], ["H", "2i", 0.4638, 0.7366, 0.5301], ["O", "2i", 0.1726, 0.54, 0.3091], ["O", "2i", 0.2519, 0.674, 0.666], ["O", "2i", 0.3781, 0.4304, 0.6583], ["O", "2i", 0.3776, 0.4358, 0.1788], ["N", "2i", 0.1902, 0.4421, 0.8575], ["N", "2i", 0.2754, 0.1694, 0.8962], ["N", "2i", 0.4003, 0.9262, 0.8758], ["N", "2i", 0.4033, 0.7619, 0.9605], ["S", "2i", 0.0488, 0.2272, 0.1056]]}}, "values": {"formation_energy_eV_per_atom": -0.322, "energy_above_hull_meV_per_atom": 214, "cohesive_energy_eV_per_atom": 4.69, "band_gap_eV": 3.07, "gap_is_direct": false, "least_direct_gap_eV": 3.09, "density_g_per_cm3": 1.57, "volume_Å3_per_atom": 9.61, "magnetic_order": "none", "covalent_groups_of_non_metals_per_formula_unit": {"C9H12N4O4S": 1}, "dimensions_of_bonding": 0, "is_polar": false, "nearest_neighbours_Å": {"H–N": 1.02, "C–H": 1.07, "C–O": 1.22, "N–N": 1.33, "C–N": 1.34, "C–S": 1.67}, "neighbours": {"C1": "3 H at 1.09 Å and 1 O at 1.45 Å", "C2": "2 N at 1.34 and 1.38 Å (115° apart) and 1 S at 1.67 Å", "C3": "1 H at 1.07 Å and 2 C at 1.39 and 1.40 Å (C–C–C 103°)", "C4": "2 O at 1.22 and 1.33 Å and 1 N at 1.38 Å", "C5": "3 H at 1.09 Å and 1 C at 1.50 Å", "C6": "2 O at 1.22 and 1.33 Å and 1 C at 1.45 Å", "C7": "2 N at 1.34 and 1.39 Å and 1 C at 1.40 Å", "C8": "1 N at 1.35 Å and 2 C at 1.39 and 1.45 Å", "C9": "2 H at 1.09 Å (108° apart), 1 O at 1.45 Å and 1 C at 1.50 Å (O–C–C 106°)", "H1, H3, H4, H5, H6, H7, H8, H10 and H12": "1 C at 1.07 to 1.09 Å", "H2": "1 N at 1.03 Å, facing 1 S at 2.32 Å (N–H···S 162°)", "H9 and H11": "1 N at 1.02 to 1.03 Å, facing 1 O at 1.79 to 1.83 Å (N–H···O 139 to 166°)", "O1 and O2": "2 C at 1.33 to 1.45 Å (115 to 116° apart)", "O3 and O4": "1 C at 1.22 Å", "N1 and N2": "1 H at 1.03 Å and 2 C at 1.34 to 1.39 Å (C–N–C 128 to 130°)", "N3": "1 N at 1.33 Å and 1 C at 1.34 Å (N–N–C 105°)", "N4": "1 H at 1.02 Å, 1 N at 1.33 Å and 1 C at 1.35 Å (N–N–C 112°)", "S": "1 C at 1.67 Å"}, "lowest_mixture_of_other_formulas": [{"formula": "NH4CH2O2N", "space_group": "Ibam", "share_of_atoms": 0.524, "formation_energy_eV_per_atom": -0.731, "structure_is_from": "the Materials Project"}, {"formula": "C", "share_of_atoms": 0.252}, {"formula": "(NH4)2SO4", "space_group": "Pna2_1", "share_of_atoms": 0.143, "formation_energy_eV_per_atom": -0.92, "structure_is_from": "the Materials Project"}, {"formula": "(NH4)2S5", "space_group": "P2_1/c", "share_of_atoms": 0.071, "formation_energy_eV_per_atom": -0.3, "structure_is_from": "the Materials Project"}, {"formula": "N2", "space_group": "P4_2/mnm", "share_of_atoms": 0.009, "formation_energy_eV_per_atom": -0.047, "structure_is_from": "the Materials Project"}], "energy_above_that_mixture_meV_per_atom": 214}, "measured": ["Measured at 208 K: a = 8.085 Å, b = 9.003 Å, c = 9.596 Å, α = 64.51°, β = 82.29° and γ = 78.72° (Huang et al., Acta Crystallographica E, 2009; COD 2221993). The relaxed volume is 6.6% smaller. In the measured cell, the relaxed fractional coordinates put every atom but H within 0.16 Å of its measured place, and every H within 0.30 Å. A measured place of H is often rough, above all where it was found with X-rays, which hardly see H and put it too near the atom that it is bonded to."], "notes_on_the_results": {"notes": ["DFT reaches this structure both by itself and after a learned potential has taken the relaxation's first steps. No distortion of lower symmetry was looked for, except any that an order of spins or orbitals brings, so the crystal may be unstable against one.", "Its volume ends 7% smaller than in the measured structure from which it began. The calculation leaves out thermal and zero-point expansion.", "The strongest bonds, judged by their lengths, form separate C₉H₁₂O₄N₄S groups, and the shortest contact between those is H–O at 1.83 Å. Between atoms other than H it is O–N at 2.83 Å.", "No moments survive from a start with parallel spins.", "The band gap is indirect, from a point near k = (−0.22, 0.23, 0.48) to the zone-boundary point k = (0.5, 0, 0.5). At their nearest, the two edges' k-points lie 0.28 Å⁻¹ apart. The least direct gap lies at a point near k = (0.28, −0.14, 0.29). Here k is in the reciprocal axes of the conventional cell."]}, "run_times": {"relaxation_and_ground_state": ["The learned potential PET-MAD, first guess at the structure, which DFT may not use (60 atoms): 33 s on 4 vCPUs (Intel Xeon).", "r²SCAN+rVV10 single point, 2 runs (60 atoms, spin-polarised): 17 s (18 k-points) and 21 s (3×3×3 k-mesh) on 16 vCPUs (AMD EPYC).", "r²SCAN+rVV10 relaxation, 5 runs (60 atoms): from 15 s (3×3×3 k-mesh, 2 steps) to 31 s (18 k-points, 17 steps) on 16 vCPUs (AMD EPYC), summing to 1.9 min.", "r²SCAN+rVV10 single point with band energies, 3 runs (60 atoms, 3×3×3 k-mesh): from 13 s (bands at 15 k-points) to 53 s (bands at 77 k-points) on 16 vCPUs, summing to 91 s.", "Together these used 66 vCPU-minutes."]}}